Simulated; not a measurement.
{"formula": "Sr2La3CuFe4O15", "space_group": "R-3m", "property": "magnetocrystalline anisotropy and orbital moments", "method": {"name": "r²SCAN with spin–orbit coupling, by second variation with a local stand-in for r²SCAN's exchange–correlation kernel in the spins' response", "program": "dft", "known_error": "On 20 ferromagnetic metals in our tests, given their measured structures and orders, it had the measured easy direction for 15 and the anisotropy constant within a factor of two for 10, but another order can reverse its sign."}, "notes": ["The finest k-mesh has 1,568 points, with 162 empty bands and a smearing of 0.1 eV.", "The remaining notes are on the crystal's structure and ground state.", "r²SCAN+U can choose the wrong magnetic order, or give one to a crystal that really has none."], "caution": "The crystal's structure or ground state is in some doubt; see the notes after the results.", "structure": {"cell": {"a": 5.486, "c": 33.545}, "sites": [["Sr", "6c", 0, 0, 0.4011], ["La", "3a", 0, 0, 0], ["La", "6c", 0, 0, 0.1986], ["Cu", "3b", 0, 0, 0.5], ["Fe", "6c", 0, 0, 0.1002], ["Fe", "6c", 0, 0, 0.2999], ["O", "9e", 0.5, 0, 0], ["O", "18h", 0.162, 0.838, 0.1341], ["O", "18h", 0.1668, 0.8332, 0.9341]], "relaxed_in": "r²SCAN+U (U = 3 eV on Cu and 2.5 eV on Fe)", "starting_structure": "a calculated one from the Materials Project"}, "values": {"anisotropy_constant_MJ_per_m3": null}, "ground_state": {"method": "r²SCAN+U", "program": "dft", "energy_above_hull_meV_per_atom": 17, "magnetic_order": "ferrimagnetic"}, "notes_on_the_results": {"notes": ["None of the figures below is given as a value, since it is an oxide or a halide that comes out as a metal, which is often false and then spoils the anisotropy.", "Spin–orbit coupling is added to the collinear state by second variation. In r²SCAN the spin moments within atomic spheres are Cu −0.74, Fe1 3.42, Fe2 3.41, O1 0.14, O3 0.15 μB. This calculation leaves out the U, so its moments and gap differ from the ground state's. The net spin moment gives μ₀M = 0.63 T. The magnetic atoms are taken to be those of Cu, Fe1 and Fe2.", "The spins come out lying in the plane at right angles to c. Along c they cost 0.0327 meV per magnetic atom more, so K = −0.090 MJ/m³, to within about 0.024 from the k-points and their smearing.", "Orbital moments within atomic spheres, in second variation, with the spins along c and then along a, and positive where parallel to the atom's spin: Cu 0.051 and 0.050; Fe1 0.011 and 0.011; Fe2 0.014 and 0.017 μB.", "In the calculated order, spins are opposed in all of the Cu–Fe1 pairs at 3.87 Å and in none of the Fe1–Fe2 pairs at 3.88 Å. An element's sites are numbered as they come in the structure. The real crystal's pattern can be another.", "The remaining notes are on the crystal's structure and ground state.", "The Fe ions lie on a symmetry axis and, by a rough count from the net moment, may have their d level partly filled, and no run started from a Jahn–Teller distortion that alternates from ion to ion. So r²SCAN+U could have missed a gap that needs such a distortion, or an order of the orbitals or charges.", "The crystal comes out as a metal with its U, which suits insulators: a U favours moments, and an order of charges or orbitals that would open a gap can be missed."]}, "run_times": {"this_property": ["r²SCAN single point with force-theorem magnetic anisotropy, 2 runs (25 atoms, 196 k-points, spin-polarised): 76 s and 4.2 min (1,568-point k-mesh for the non-self-consistent bands) on 16 vCPUs (AMD EPYC).", "pymatgen, Ewald sums of magnetic dipoles: 1 s on 4 vCPUs (Intel Xeon).", "Together these used 88 vCPU-minutes."]}}